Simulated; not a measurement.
{"formula": "BaSrO2", "space_group": "P4/mmm", "property": "Seebeck coefficient against doping and temperature", "of": {"carriers": "holes"}, "method": {"name": "Boltzmann equation at a constant relaxation time, on HSE06's bands with spin–orbit coupling, as our own script fitted them to its levels and r²SCAN's", "program": "The DFT code and BoltzTraP2 26.3.1", "known_error": "In our only tests with gaps over 1 eV in r²SCAN, on three oxides and TiCoSb, whose gaps reach 2.2 eV, it fell short of all 14 measured coefficients, typically by a third."}, "notes": ["BoltzTraP2 interpolated the bands from 270 k-points that symmetry leaves distinct, and misses further points near the edges by about 1 meV.", "Each mass is that of one parabolic band with as many holes and the same conductivity or Seebeck coefficient.", "While one sign of carrier conducts, the coefficient depends on how the relaxation time changes with energy, and not on its length. The second set of values has scattering in proportion to the density of states, which in doped crystals missed measurements by more, nearly always falling short, and sometimes had the wrong sign.", "Doping only moves the Fermi level in the static crystal's bands, which is crude at 10²¹ per cm³. Phonon drag and polarons are left out, and whether the crystal can be so doped or so heated isn't calculated.", "The remaining notes are on the crystal's structure and ground state.", "The gap in r²SCAN is typically 20 to 30% too narrow, by our tests."], "caution": "Some of these results are doubtful; see the notes after them.", "structure": {"cell": {"a": 3.8, "c": 5.368}, "sites": [["Ba", "1a", 0, 0, 0], ["Sr", "1d", 0.5, 0.5, 0.5], ["O", "1b", 0, 0, 0.5], ["O", "1c", 0.5, 0.5, 0]], "relaxed_in": "r²SCAN", "starting_structure": "a calculated one from the Materials Project"}, "values": {"net_doping_per_cm3": [1e+18, 1e+19, 1e+20, 1e+21], "seebeck_coefficient_microvolt_per_K": {"300 K": [568, 372, 191, 73], "600 K": [684, 486, 294, 137], "900 K": [759, 561, 366, 192]}, "seebeck_coefficient_with_scattering_by_density_of_states_microvolt_per_K": {"300 K": [494, 299, 128, 36], "600 K": [605, 408, 219, 76], "900 K": [671, 473, 279, 113]}, "seebeck_coefficient_by_axis_microvolt_per_K": {"a": {"300 K": [569, 373, 191, 72], "600 K": [682, 485, 292, 134], "900 K": [753, 555, 359, 184]}, "c": {"300 K": [548, 352, 181, 101], "600 K": [737, 542, 357, 224], "900 K": [904, 708, 514, 341]}}, "conductivity_over_relaxation_time_1e18_per_ohm_m_s": {"300 K": [0.028, 0.28, 2.6, 23], "600 K": [0.025, 0.25, 2.4, 23], "900 K": [0.024, 0.24, 2.3, 23]}, "conductivity_over_relaxation_time_by_axis_1e18_per_ohm_m_s": {"a": {"300 K": [0.041, 0.4, 3.9, 34], "600 K": [0.036, 0.36, 3.6, 33], "900 K": [0.034, 0.34, 3.4, 32]}, "c": {"300 K": [0.0019, 0.019, 0.16, 1.9], "600 K": [0.0018, 0.018, 0.19, 2.3], "900 K": [0.0028, 0.029, 0.29, 3.8]}}, "fermi_level_below_the_valence_band_top_eV": {"300 K": [-0.1, -0.04, 0.03, 0.17], "600 K": [-0.27, -0.15, -0.03, 0.15], "900 K": [-0.47, -0.29, -0.1, 0.12]}, "conductivity_mass_in_electron_masses": {"300 K": [1.0, 1.0, 1.1, 1.2], "600 K": [1.1, 1.1, 1.2, 1.2], "900 K": [1.2, 1.2, 1.2, 1.2]}, "seebeck_mass_in_electron_masses": {"300 K": [1.8, 1.8, 1.9, 2.5], "600 K": [2.2, 2.2, 2.3, 2.7], "900 K": [2.6, 2.6, 2.7, 3.0]}, "highest_power_factor_over_relaxation_time_1e10_W_per_m_K2_s": {"300 K": 12, "600 K": 43, "900 K": 84}, "doping_at_that_power_factor_per_cm3": {"300 K": 1e+21, "600 K": 1e+21, "900 K": 1e+21}, "seebeck_coefficient_at_that_power_factor_microvolt_per_K": {"300 K": 73, "600 K": 137, "900 K": 192}, "with_a_coefficient_of_at_least_100_microvolt_per_K": {"highest_power_factor_over_relaxation_time_1e10_W_per_m_K2_s": {"300 K": 11}, "doping_at_that_power_factor_per_cm3": {"300 K": 5e+20}, "seebeck_coefficient_at_that_power_factor_microvolt_per_K": {"300 K": 101}}, "gap_of_these_bands_eV": 3.47}, "ground_state": {"method": "r²SCAN", "program": "dft", "energy_above_hull_meV_per_atom": 52, "magnetic_order": "none"}, "notes_on_the_results": {"notes": ["The bands are r²SCAN's, corrected by a fit to HSE06's own levels at 63 k-points. Near the edges the fit misses a point that is left out of it by about 2 meV, on average.", "The bands have a gap of 3.47 eV, against a gap of 2.51 eV in r²SCAN with spin–orbit coupling.", "Within 0.3 eV of their top, the valence bands have maxima at M (one valley) and at M (one valley, 0.13 eV lower). Valleys with a barrier of under 15 meV between them count as one.", "The values without an axis are for grains of all orientations side by side. It can conduct under 5% as well along c as it does at best, so the coefficient there is of little use.", "The highest power factor is sought among the dopings of 10¹⁷ to 10²¹ per cm³ that give the coefficient the carriers' own sign, and leave the Fermi level within 0.5 eV of the gap. At 300, 600 and 900 K it is still rising at one of those limits. At 300 K its coefficient is under 100 μV/K in size, so the carriers' own conduction of heat would leave a poor thermoelectric.", "The remaining notes are on the crystal's structure and ground state.", "Another structure of this formula, one from the Materials Project in space group R-3m, lies 29 meV per atom below the crystal."]}, "run_times": {"this_property": ["r²SCAN+SOC single point with band energies, 5 runs (4 atoms, 108 k-points): from 15 s (bands at 8 k-points) to 31 s (bands at 72 k-points) on 4 vCPUs (Intel Xeon), summing to 1.8 min.", "r²SCAN+SOC single point with band energies (4 atoms, 108 k-points, bands at 160 k-points): 12 s on 16 vCPUs (Intel Xeon).", "Gaussian-process model of a hybrid's correction to the bands, 3 runs: 1 to 2 s each on 4 vCPUs (AMD EPYC), summing to 5 s.", "HSE06+SOC single point with band energies, 2 runs (4 atoms, 64 k-points, light settings): 23 s (bands at 28 k-points) and 25 s (bands at 20 k-points) on 16 vCPUs (Intel Xeon).", "BoltzTraP2, band interpolation and Boltzmann transport (4 atoms, 8 bands, 270 irreducible k-points): 7 s on 4 vCPUs (AMD EPYC).", "BoltzTraP2, band interpolation and search for valleys (4 atoms, 8 bands, 270 irreducible k-points): 4 s on 4 vCPUs (AMD EPYC).", "Together these used 24 vCPU-minutes."]}}